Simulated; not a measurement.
{"title": "Diffusion of O through ZrSi₂, as an interstitial", "series": ["Light impurities in ZrSi₂, between the sites", "O in silicides, between the sites"], "method": "Plane-wave PAW DFT in VASP 6.6.1, in a neutral periodic cell of the ideal crystal, of fixed size, with no spin–orbit coupling. The supercells have no spin, though PBEsol tested the guest's main structures for a moment. The learned potentials PET-MAD-S 1.6 and PET-OMat-S 1.0 proposed structures and shaped the optimiser's steps, and give none of the values. r²SCAN relaxed them with quicker settings: a coarse 2×2×2 k-mesh, a smearing of 0.2 eV, a cutoff of 400 eV, and softer PAW datasets, some with fewer semicore shells. Those also gave the guest's force constants, by central differences with the host held still. Its final energies are single points at 500 eV, with the recommended or harder datasets, on a 4×4×4 mesh in the coarse mesh's density (Harris's energy), extrapolated from a smearing of 0.1 eV to none. For those each structure was given any symmetry that it had within 0.1 Å, and stretched to those datasets' lattice, which was relaxed at 800 eV. r²SCAN+rVV10, PBEsol and RPBE gave single points at those structures on the coarse mesh, stretched to each one's own lattice (for r²SCAN+rVV10 only to first order, by the pressure), and take r²SCAN's correction for the mesh and its force constants. Each relaxed its own gases and elements.", "search": "Between them the potentials found 29 forms and tried 181 paths. r²SCAN's runs on those that could matter numbered 42 for single points, 2 for relaxations and 12 for searches for saddles. Each new saddle that converged was followed down to its ends. Twenty random cases were searched again, harder and from another seed but with the same potentials. They gave no path that was over 0.02 eV (1%) lower. The guest may push out a host atom that stays near, but the crystal has no other defect. In a real film, grain boundaries are often much faster than the lattice.", "definitions": "A migration barrier is the highest saddle of the lowest path found on which the guest can travel without end in those directions, over its lowest form. Directions are on the conventional cell's three axes. The diffusivity is a lone interstitial's, from harmonic transition-state theory for each hop found, summed over the crystal's network of them. It counts only the guest's own vibrations, and leaves out the host's, tunnelling, recrossing, expansion, melting and changes of phase. The theory fails where a barrier is under a few kT, and an error of 0.1 eV is 0.75 decades at 400 °C. The activation energy and D₀ are those of the tangent to ln D against 1/kT. The permeability is the interstitials' steady flux times a film's thickness, with 1 bar of each named gas on one side and no guest on the other. It assumes a dilute solution, surfaces in equilibrium with the gases, and that no compound of the guest forms, so under a reactive gas it's only a coefficient, to be scaled down to the guest's real activity. A relaxation volume is the defect's swelling of the crystal at a fixed shape: the rise in the cell's pressure times its volume, over the bulk modulus for an even scaling of the perfect crystal. A free crystal's can differ much where the crystal is anisotropic or its atoms shift under pressure, and a small one even in sign. The strain energy is roughly what the even swelling would release, and hasn't been taken off.", "known_errors": "The main method was set against measurements of B, C, N or O in compounds: 1 of its activation energies was off by 8% (0.17 eV too high). That had too few cases for a verdict. Any other quantity here is unchecked. In tests, a still finer mesh moved barriers by up to 0.04 eV (3%) in eight cases, harder datasets at 600 eV by up to 0.01 eV (1%) in six, and a self-consistent density by as much in five. The fine mesh's own correction can be 0.2 eV (about 10%), so the path that the coarse one chose may not be quite the lowest. The cell's size wasn't tested. Relaxation volumes come from the coarse mesh, and were up to 12% off for five interstitials, and probably about 20% for copper's vacancy, though one doubtful test gave 50%. A hop that seemed to lie well under the highest had only one single point, which can miss its top.", "doubts": ["Some of these results are doubtful; see the notes after them."], "host": {"name": "ZrSi₂", "structure": "ZrSi₂ type (C49)", "space_group": "Cmcm (63)", "r²SCAN lattice constants, Å": [3.688, 14.867, 3.666], "r²SCAN bulk modulus, under a uniform stretch with no relaxation, GPa": 136, "supercell": "120 sites, about 14 Å or more from their images", "formation energy, eV per atom": {"r²SCAN": -0.66, "r²SCAN+rVV10": -0.68, "PBEsol": -0.76, "RPBE": -0.63}, "r²SCAN mean Bader charges, e": {"Zr": 1.41, "Si": -0.71}}, "traps": "In r²SCAN, the Si vacancy binds this guest by 1.10 eV. In r²SCAN, the Zr vacancy binds this guest by 0.67 eV. With vacancies in equilibrium, r²SCAN has at most about 10^-2 of the guests as interstitials at 400 °C. So a measured diffusivity would be that much lower, unless the guest moves faster with vacancies, which wasn't calculated. Such traps lower the effective diffusivity, but not the steady permeation by interstitials.", "values": {"migration barrier within the (0 1 0) plane, eV": {"static": {"r²SCAN": 0.75, "r²SCAN+rVV10": 0.75, "PBEsol": 0.64, "RPBE": 0.66}, "with zero-point energies": {"r²SCAN": 0.72, "r²SCAN+rVV10": 0.72, "PBEsol": 0.61, "RPBE": 0.64}}, "migration barrier in all three dimensions, eV": {"static": {"r²SCAN": 1.42, "r²SCAN+rVV10": 1.42, "PBEsol": 1.17, "RPBE": 1.23}, "with zero-point energies": {"r²SCAN": 1.4, "r²SCAN+rVV10": 1.4, "PBEsol": 1.15, "RPBE": 1.21}}, "agreement": "r²SCAN, r²SCAN+rVV10, PBEsol and RPBE put the lowest static barrier from 0.62 to 0.75 eV, a spread of 17% of r²SCAN's value.", "diffusivity in the fastest direction": {"direction, in r²SCAN at 400 °C": "along [1 0 0]", "log₁₀ D, with D in m²/s": {"100 °C": {"r²SCAN": -16.7, "r²SCAN+rVV10": -16.7, "PBEsol": -14.6, "RPBE": -15.5}, "400 °C": {"r²SCAN": -12.1, "r²SCAN+rVV10": -12.1, "PBEsol": -10.9, "RPBE": -11.4}, "800 °C": {"r²SCAN": -9.9, "r²SCAN+rVV10": -9.9, "PBEsol": -9.1, "RPBE": -9.5}}, "activation energy at 400 °C, eV": {"r²SCAN": 0.78, "r²SCAN+rVV10": 0.77, "PBEsol": 0.62, "RPBE": 0.69}, "log₁₀ D₀ at 400 °C, with D₀ in m²/s": {"r²SCAN": -6.3, "r²SCAN+rVV10": -6.3, "PBEsol": -6.2, "RPBE": -6.2}}, "diffusivity in the slowest direction": {"direction, in r²SCAN at 400 °C": "along [0 1 0]", "log₁₀ D, with D in m²/s": {"100 °C": {"r²SCAN": -25.3, "r²SCAN+rVV10": -25.4, "PBEsol": -22.0, "RPBE": -22.8}, "400 °C": {"r²SCAN": -16.9, "r²SCAN+rVV10": -17.0, "PBEsol": -15.1, "RPBE": -15.5}, "800 °C": {"r²SCAN": -13.0, "r²SCAN+rVV10": -13.1, "PBEsol": -11.9, "RPBE": -12.2}}, "activation energy at 400 °C, eV": {"r²SCAN": 1.39, "r²SCAN+rVV10": 1.4, "PBEsol": 1.15, "RPBE": 1.21}, "log₁₀ D₀ at 400 °C, with D₀ in m²/s": {"r²SCAN": -6.5, "r²SCAN+rVV10": -6.5, "PBEsol": -6.5, "RPBE": -6.5}}, "log₁₀ of the permeability in the fastest direction, in atoms m⁻¹ s⁻¹": {"under O₂": {"100 °C": {"r²SCAN": 26.6, "r²SCAN+rVV10": 27.5, "PBEsol": 24.4, "RPBE": 20.0}, "400 °C": {"r²SCAN": 22.6, "r²SCAN+rVV10": 23.1, "PBEsol": 21.5, "RPBE": 19.0}, "800 °C": {"r²SCAN": 20.9, "r²SCAN+rVV10": 21.2, "PBEsol": 20.1, "RPBE": 18.6}}, "under H₂O and H₂": {"100 °C": {"r²SCAN": -1.7, "r²SCAN+rVV10": -0.8, "PBEsol": -5.9, "RPBE": -6.7}, "400 °C": {"r²SCAN": 8.1, "r²SCAN+rVV10": 8.6, "PBEsol": 5.8, "RPBE": 5.3}, "800 °C": {"r²SCAN": 12.8, "r²SCAN+rVV10": 13.1, "PBEsol": 11.4, "RPBE": 11.1}}}}, "the lowest form, in r²SCAN": {"form": "The guest lies 1.28 Å from the nearest site, which is one of Si.", "guest's nearest atoms' distances, Å": {"Si": [1.63], "Zr": [2.11]}, "guest's Bader charge, e": -1.55, "guest's Bader volume, Å³": 10.5, "quanta of the guest's vibrations, meV": [26, 64, 92], "relaxation volume, Å³": 12.5, "strain energy of the fixed cell, eV": 0.03, "atoms around the guest (x y z from it, Å)": "Si 0.29 -1.61 0.00; Zr -1.91 0.88 0.00; Zr 1.97 0.85 0.00; Si 0.04 1.77 -1.85; Si 0.04 1.77 1.85; Si -1.87 -1.33 -1.88; Si -1.87 -1.33 1.88; Si 1.96 -1.34 -1.88; Si 1.96 -1.34 1.88; Si 0.04 3.22 0.00"}, "the highest saddle for travel within the (0 1 0) plane, in r²SCAN": {"on a hop in which": "the guest moves 1.34 Å", "form": "The guest lies 1.09 Å from the nearest site, which is one of Si.", "guest's nearest atoms' distances, Å": {"Si": [1.65, 2.07], "Zr": [2.1]}, "guest's Bader charge, e": -1.6, "guest's Bader volume, Å³": 11.1, "quanta of the guest's vibrations across the path, meV": [36, 95], "relaxation volume, Å³": 11.4, "strain energy of the fixed cell, eV": 0.03, "atoms around the guest (x y z from it, Å)": "Si 0.96 1.24 0.49; Si -1.33 0.80 -1.37; Zr -1.47 -1.40 0.53; Si 0.48 -2.21 -1.38; Zr 2.35 -1.25 0.46; Si -1.43 0.88 2.40; Si 2.43 0.91 -1.41; Si 0.49 -2.12 2.32; Si -3.15 0.82 0.49; Si 0.49 0.85 -3.16; Zr 0.52 3.08 -1.39; Si 2.37 0.85 2.38"}, "the highest saddle for travel in all three dimensions, in r²SCAN": {"on a hop in which": "the guest moves 1.69 Å", "form": "The guest lies 1.31 Å from the nearest site, which is one of Si.", "guest's nearest atoms' distances, Å": {"Si": [1.65], "Zr": [2.11, 2.11]}, "guest's Bader charge, e": -1.59, "guest's Bader volume, Å³": 10.3, "quanta of the guest's vibrations across the path, meV": [67, 80], "relaxation volume, Å³": 14.7, "strain energy of the fixed cell, eV": 0.05, "atoms around the guest (x y z from it, Å)": "Si 0.00 -0.76 1.46; Zr 1.95 0.38 -0.70; Zr -1.95 0.38 -0.70; Si 0.00 -2.22 -0.60; Si 0.00 -0.59 -2.51; Si 0.00 2.59 -0.68; Si 1.84 2.45 1.21; Si -1.84 2.45 1.21"}, "path": {"about": "These hops can be repeated without end, with any steps between forms that differ by under 0.35 Å, which are taken to have no barrier and aren't listed. Energies here are r²SCAN's with the quicker settings, which can be 0.1 eV or more off, over form A, which is the lowest. A form with no energy wasn't fully relaxed in DFT, and its shape may be a learned potential's.", "forms": {"A": {"energy, eV": 0.0, "form": "The guest lies 1.28 Å from the nearest site, which is one of Si.", "guest's nearest atoms' distances, Å": {"Si": [1.63], "Zr": [2.11]}}, "B": {"energy, eV": null, "form": "The guest lies 1.21 Å from the nearest site, which is one of Si.", "guest's nearest atoms' distances, Å": {"Si": [1.68, 1.74], "Zr": [2.13]}}, "C": {"energy, eV": null, "form": "The guest lies 1.25 Å from the nearest site, which is one of Si.", "guest's nearest atoms' distances, Å": {"Si": [1.68, 1.73], "Zr": [2.12]}}}, "hops": [{"from": "A", "to": "B", "in which": "the guest moves 1.34 Å", "top, eV": 0.74}, {"from": "B", "to": "C", "top, eV": null, "note": "No saddle was shown to join these forms. The path is a learned potential's or a straight one, which DFT checked only by single points."}, {"from": "C", "to": "C", "in which": "the guest moves 1.12 Å", "top, eV": 0.51}, {"from": "C", "to": "B", "top, eV": null, "note": "No saddle was shown to join these forms. The path is a learned potential's or a straight one, which DFT checked only by single points."}, {"from": "B", "to": "A", "in which": "the guest moves 1.34 Å", "top, eV": 0.74}]}, "notes_on_the_results": {"doubts": ["A hop for a further direction lies only a little under the highest by a single point, and its saddle wasn't converged, so that barrier might be higher."]}, "run_times": ["a perfect crystal, relaxed in r²SCAN in VASP, 4 runs (2 to 6 atoms): 74 to 1,151 s each on 32 vCPUs (AMD EPYC, Intel Xeon).", "a perfect crystal, relaxed in PBEsol in VASP, 3 runs (2 to 6 atoms): 35 to 1,003 s each on 32 vCPUs (AMD EPYC).", "a perfect crystal, relaxed in RPBE in VASP, 3 runs (2 to 6 atoms): 33 to 723 s each on 32 vCPUs (AMD EPYC, Intel Xeon).", "a perfect crystal, relaxed in r²SCAN+rVV10 in VASP, 3 runs (2 to 6 atoms): 77 to 1,486 s each on 32 vCPUs (AMD EPYC).", "a reference gas, relaxed in r²SCAN in VASP, with its vibrations, 3 runs (2 to 3 atoms): 197 to 478 s each on 16 vCPUs (AMD EPYC).", "a reference gas, relaxed in PBEsol in VASP, with its vibrations, 3 runs (2 to 3 atoms): 195 to 297 s each on 16 vCPUs (AMD EPYC, Intel Xeon).", "a reference gas, relaxed in RPBE in VASP, with its vibrations, 3 runs (2 to 3 atoms): 90 to 297 s each on 16 vCPUs (AMD EPYC, Intel Xeon).", "a reference gas, relaxed in r²SCAN+rVV10 in VASP, with its vibrations, 3 runs (2 to 3 atoms): 550 to 1,077 s each on 16 vCPUs (AMD EPYC).", "single points in r²SCAN and r²SCAN+rVV10 in VASP, with Bader charges by critic2, and r²SCAN's levels on the fine mesh, 8 runs (120 to 121 atoms): 3,557 to 9,547 s each on 32 vCPUs (AMD EPYC, Intel Xeon).", "a PBEsol single point in VASP, on the coarse mesh, 8 runs (120 to 121 atoms): 736 to 1,449 s each on 16 vCPUs (AMD EPYC, Intel Xeon).", "a RPBE single point in VASP, on the coarse mesh, 8 runs (120 to 121 atoms): 815 to 1,399 s each on 16 vCPUs (AMD EPYC, Intel Xeon).", "a search for forms and paths with the learned potential PET-MAD-S 1.6, which only proposes structures (121 atoms): 2,536 s on 8 vCPUs (AMD EPYC).", "a search for forms and paths with the learned potential PET-OMat-S 1.0, which only proposes structures (121 atoms): 1,170 s on 8 vCPUs (AMD EPYC).", "the choice of the next runs, with any further paths from the learned potential PET-MAD-S 1.6, 11 runs: 2 to 532 s each on 4 vCPUs (AMD EPYC, Intel Xeon).", "a r²SCAN single point in VASP, to screen a proposed structure, 42 runs (121 atoms): 745 to 2,020 s each on 16 vCPUs (AMD EPYC, Intel Xeon).", "a r²SCAN relaxation in VASP, with the guest's force constants, 2 runs (121 atoms): 2,077 to 4,424 s each on 32 vCPUs (AMD EPYC, Intel Xeon).", "a r²SCAN search for a saddle in VASP, with the guest's force constants and a descent to its ends, 10 runs (121 atoms): 2,702 to 14,277 s each on 32 vCPUs (AMD EPYC, Intel Xeon).", "a r²SCAN search for a saddle in VASP, from an elastic band, with the guest's force constants and a descent to its ends, 2 runs (121 atoms): 18,010 to 24,300 s each on 32 vCPUs (AMD EPYC).", "PBEsol single points in VASP, with and without spin, 2 runs (121 atoms): 2,007 to 3,460 s each on 16 vCPUs (AMD EPYC)."]}